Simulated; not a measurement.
{"formula": "SnIr2S5", "space_group": "P2/m", "property": "refractive index and optical absorption", "method": {"name": "r²SCAN+rVV10 by independent particles, moved to HSE06's gap, without excitons, local fields, phonons or spin–orbit coupling", "program": "dft", "known_error": "In our tests on 54 crystals with direct gaps over 1.2 eV, it missed the refractive index measured below the gap by 3% on average, while Abbe numbers were about a quarter too high, and absorption near the edge was often only half the measured."}, "notes": ["Local fields would lower the index and the absorption most for light polarised perpendicular to its layers. In our tests on four layered semiconductors, that index less the one within the layers was 0.2 to 0.6 too high, so a large birefringence may be half the real one, and a small one many times too small or of the wrong sign. If p, d or f levels of Ir form a band edge, spin–orbit coupling mixes them, which can brighten a weak or forbidden transition, though not one that parity forbids, and can shrink the spread between polarisations.", "The onsets share the error of HSE06's gap. In our tests on nine compounds of Pd, Pt or Ir without moments, none an oxide, fluoride or chloride, HSE06 missed the measured gap by 0.3 eV on average, either way.", "Coordinates of k are in the reciprocal axes of the conventional cell.", "The remaining notes are on the crystal's structure and ground state.", "The gap in r²SCAN+rVV10 is typically 20 to 30% too narrow, by our tests."], "caution": "Some of these results are doubtful; see the notes after them.", "structure": {"cell": {"a": 7.27, "b": 3.59, "c": 12.171, "beta": 102.78}, "sites": [["Sn", "2m", 0.1696, 0, 0.3439], ["Ir", "2m", 0.2499, 0, 0.1441], ["Ir", "2n", 0.2559, 0.5, 0.8526], ["S", "2m", 0.1842, 0, 0.7189], ["S", "2m", 0.3424, 0, 0.9737], ["S", "2n", 0.0427, 0.5, 0.0992], ["S", "2n", 0.245, 0.5, 0.4757], ["S", "2n", 0.4618, 0.5, 0.2154]], "relaxed_in": "r²SCAN+rVV10", "starting_structure": "a guess, made by putting other elements into another crystal's structure, and relaxing or resizing it with learned potentials"}, "values": {"refractive_index_at_long_wavelengths": 3.21, "electronic_permittivity": 10.3, "refractive_index_at_589_nm": 3.69, "refractive_index_at_589_nm_by_polarisation": {"nearly perpendicular to the ab plane": 3.65, "at 4° from a": 3.7, "along b": 3.72}, "birefringence_at_long_wavelengths": 0.052, "birefringence_at_589_nm": 0.062, "abbe_number": null, "onset_of_direct_absorption_at_1_per_μm_eV": 1.92, "onset_above_band_gap_eV": 0.17, "onset_of_direct_absorption_at_10_per_μm_eV": 2.56, "direct_absorption_at_589_nm_per_μm": 2.6, "efficiency_of_an_ideal_solar_cell_0.5_μm_thick_by_direct_absorption_percent": 21.7}, "ground_state": {"method": "r²SCAN+rVV10", "program": "dft", "energy_above_hull_meV_per_atom": 0, "magnetic_order": "none"}, "notes_on_the_results": {"notes": ["Every transition is moved up by 0.50 eV, which makes the least direct gap 1.86 eV, as in HSE06. The band gap in HSE06 is 1.75 eV, and without phonons nothing is absorbed between the two.", "The transition across r²SCAN+rVV10's least direct gap, at the zone-boundary point k = (0, 0, 0.5), is weak: its Kane energy 2|p|²/m is 0.69 eV, as a mean over polarisations. The first transition at that point whose mean Kane energy is 1 eV or more lies 0.53 eV higher.", "Some polarisation reaches 1 per μm at 1.87 eV, and at 2.10 eV all of them do, a spread of 0.24 eV. The first polarisation lies nearly perpendicular to the bc plane and the last along b, 90° apart.", "Up to 9 eV, the mean ε₂, smoothed, has a peak of 14 at 4.1 eV.", "Light of 589 nm lies above the direct gap, so the index there is the real part of a complex one, which we haven't tested and which can change fast with the wavelength. The mean index rises by 0.4951 from 656 to 486 nm, for an Abbe number of 5.4, which doesn't count, since the crystal absorbs at or near those wavelengths.", "Sunlight (AM1.5G) offers 21.0 mA/cm² above the band gap of 1.75 eV, of which a film 500 nm thick on a mirror, with no reflection at its front, absorbs 16.3 by direct transitions. With only the radiative loss of a perfect absorber with that gap, a film's efficiency would be 21.7%."]}, "run_times": {"this_property": ["HSE06 single point with band energies (16 atoms, 48 k-points, bands at 7 k-points): 45 s on 16 vCPUs (AMD EPYC).", "r²SCAN+rVV10 single point with independent-particle optics, 2 runs (16 atoms, 60 k-points): 42 s (1 k-point for the optics, 43 empty bands) and 17 min (81 empty bands) on 4 vCPUs (AMD EPYC).", "Together these used 81 vCPU-minutes."]}}